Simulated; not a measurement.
{"formula": "HfNb", "space_group": "Imma", "property": "electric field gradients and quadrupole couplings", "method": {"name": "r²SCAN", "program": "dft", "known_error": "In our tests on 74 crystals, 83 quadrupole couplings of various elements lay typically 10% from the measured ones, and within 25% four times in five, though small ones can be far off."}, "notes": ["The gradients are for atoms at rest. Vzz is the tensor's principal value of largest size. A coupling is the size of eQVzz/h, for the isotope's tabulated quadrupole moment Q (Stone, IAEA, INDC(NDS)-0833, 2021).", "Spin–orbit coupling is left out, which can move the gradients at and beside Hf. In our tests it moved some heavy elements' by next to nothing, and Bi's in Bi₂Se₃ by over half."], "caution": "Some of these results are doubtful; see the notes after them.", "structure": {"cell": {"a": 3.41, "b": 4.929, "c": 9.556}, "sites": [["Hf", "4e", 0, 0.25, 0.1157], ["Nb", "4e", 0, 0.25, 0.6459]], "relaxed_in": "r²SCAN", "starting_structure": "a calculated one from the Alexandria database"}, "values": {"sites": {"Hf": {"Vzz_1e21_V_per_m2": -3.75, "asymmetry": 0.5, "isotope": "177Hf", "quadrupole_coupling_size_MHz": 305, "highest_NQR_line_MHz": 63.7}, "Nb": {"Vzz_1e21_V_per_m2": 4.31, "asymmetry": 0.21, "Vzz_axis": "along c", "isotope": "93Nb", "quadrupole_coupling_size_MHz": 33.3, "highest_NQR_line_MHz": 5.54}}}, "ground_state": {"method": "r²SCAN", "program": "dft", "energy_above_hull_meV_per_atom": 50, "magnetic_order": "none"}, "notes_on_the_results": {"notes": ["By Löwdin's projections, Nb's d orbitals hold 4.50 electrons, and dxy + dx²−y² − (dxz + dyz)/2 − dz² is −0.11, with z along the axis of Vzz. These counts move charge from anions to cations, so they compare only between sites with like neighbours, and to about 0.03 electron. A positive imbalance makes Vzz more positive, but uneven p orbitals, which aren't counted, often outweigh it.", "At Hf, a coarser mesh of k-points may change the gradient by up to a quarter, or by 0.04 × 10²¹ V/m² where it is small."]}, "run_times": {"this_property": ["r²SCAN single point with electric field gradients, 2 runs (4 atoms): 16 s (5,184 k-points) and 36 s (12,960 k-points) on 16 vCPUs (AMD EPYC).", "r²SCAN single point (4 atoms, 2,880 k-points): 37 s on 4 vCPUs (AMD EPYC).", "Together these used 16 vCPU-minutes."]}}